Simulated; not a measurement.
{"formula": "La4Co3O10", "space_group": "P2_1/c", "property": "relaxed structure and formation energy", "method": {"name": "r²SCAN", "program": "dft", "known_error": "On oxides and halides in our tests, it missed measured formation enthalpies by 0.07 eV per atom and volumes by 1% on average. Its competing phases and elements may have used any of our builds. Put on one zero, their energies agreed within 0.13 meV per atom in nine of ten, but about one magnetic run in fifty ended in another state."}, "notes": ["The hull is built from a list of measured and predicted phases of these elements, in the same method. Most of those were relaxed by a learned potential and then loosely by DFT, which in a few left the potential's cell as it was.", "In our tests the cohesive energies of 22 transition metals missed by 0.4 eV per atom on average, and a compound carries its elements' errors in proportion.", "A label such as La1 counts that element's sites, in the structure's order.", "Without a U, r²SCAN can turn an insulating oxide or halide with moments into a metal.", "r²SCAN can give a metal moments that are too large, or that the real one lacks, and can choose the wrong order.", "r²SCAN puts the magnetic metals Cr, Fe and Co too low in energy beside many of their compounds, so this crystal's energy above the hull may be too high."], "caution": "Some of these results are doubtful; see the notes after them.", "structure": {"cell": {"a": 14.528, "b": 5.457, "c": 5.36, "beta": 101.16}, "sites": [["La", "4e", 0.1346, 0.0002, 0.5482], ["La", "4e", 0.3989, 0.0113, 0.6972], ["Co", "2a", 0, 0, 0], ["Co", "4e", 0.2766, 0.5016, 0.6329], ["O", "4e", 0.0189, 0.2161, 0.7249], ["O", "4e", 0.1325, 0.5614, 0.5711], ["O", "4e", 0.2662, 0.2494, 0.8769], ["O", "4e", 0.2926, 0.7497, 0.3913], ["O", "4e", 0.4354, 0.043, 0.2158]], "relaxed_in": "r²SCAN", "before_relaxation": {"source": "a calculated one from the Materials Project", "space_group": "P2_1/c", "cell": {"a": 28.248, "b": 5.581, "c": 5.478, "beta": 90.64}, "sites": [["La", "4e", 0.0679, 0.002, 0.4779], ["La", "4e", 0.1991, 0.0151, 0.4922], ["La", "4e", 0.3004, 0.5126, 0.4962], ["La", "4e", 0.4324, 0.0017, 0.0195], ["Co", "2a", 0, 0, 0], ["Co", "2d", 0.5, 0, 0.5], ["Co", "4e", 0.1392, 0.5026, 0.4922], ["Co", "4e", 0.3605, 0.0031, 0.4975], ["O", "4e", 0.0111, 0.2189, 0.7198], ["O", "4e", 0.0672, 0.5712, 0.5045], ["O", "4e", 0.1321, 0.2457, 0.2464], ["O", "4e", 0.1483, 0.7458, 0.2388], ["O", "4e", 0.2178, 0.0546, 0.9923], ["O", "4e", 0.2819, 0.5508, 0.9915], ["O", "4e", 0.3521, 0.2476, 0.7472], ["O", "4e", 0.3659, 0.7476, 0.7471], ["O", "4e", 0.4319, 0.06, 0.4935], ["O", "4e", 0.4923, 0.7073, 0.3062]]}}, "values": {"formation_energy_eV_per_atom": -2.726, "energy_above_hull_meV_per_atom": 4, "cohesive_energy_eV_per_atom": 6.16, "band_gap_eV": 0.0, "states_at_fermi_level_per_eV_per_atom": 0.06, "unenhanced_sommerfeld_coefficient_mJ_per_K2_per_mol_of_atoms": 0.15, "density_g_per_cm3": 7.11, "volume_Å3_per_atom": 12.26, "magnetic_order": "ferromagnetic", "kind_of_order_is_decided_in_this_method": true, "net_moment_μB_per_formula_unit": 5.0, "dimensions_of_bonding": 3, "is_polar": false, "nearest_neighbours_Å": {"Co–O": 1.92, "La–O": 2.38}, "neighbours": {"La1": "12 O at 2.39 to 3.15 Å [distorted LaO₁₂ cuboctahedron]", "La2": "9 O (8 at 2.38 to 2.74 and 1 at 3.07 Å)", "Co1": "6 O (2 at 1.92 and 4 at 1.95 Å) [CoO₆ octahedron]", "Co2": "6 O (4 at 1.92, 1 at 2.08 and 1 at 2.28 Å) [CoO₆ octahedron, uneven bonds]", "O1 and O2": "2 Co at 1.92 to 2.08 Å (158 to 161° apart) and 3 La at 2.39 to 2.83 Å", "O3": "2 Co at 1.92 Å (171° apart) and 4 La (1 at 2.65, 2 at 2.66 and 1 at 2.70 Å)", "O4": "2 Co at 1.92 Å (166° apart) and 4 La (2 at 2.47 to 2.48 and 2 at 2.93 to 2.98 Å)", "O5": "1 Co at 2.28 Å and 5 La (4 at 2.38 to 2.74 and 1 at 3.07 Å)"}, "shortest_distances_of_other_pairs_Å": {"La–Co": 3.19, "La–La": 3.74, "Co–Co": 3.81}, "lowest_mixture_of_other_formulas": [{"formula": "LaCoO3", "space_group": "Pnma", "share_of_atoms": 0.784, "formation_energy_eV_per_atom": -2.56, "structure_is_from": "our own calculations"}, {"formula": "La2O3", "space_group": "P-3m1", "share_of_atoms": 0.196, "formation_energy_eV_per_atom": -3.683, "structure_is_from": "the Materials Project"}, {"formula": "Co", "share_of_atoms": 0.02}], "energy_above_that_mixture_meV_per_atom": 4}, "notes_on_the_results": {"notes": ["DFT reaches this structure both by itself and after a learned potential has taken the relaxation's first steps. No distortion of lower symmetry was looked for, except any that an order of spins or orbitals brings, so the crystal may be unstable against one.", "The states at the Fermi level are averaged over about 0.1 eV. Its bands overlap so little that this average may be what gives it most of them, so they and the Sommerfeld coefficient are only rough.", "The crystal's relaxation began in space group P2_1/c with 68 atoms in the primitive cell, and ended within 0.03 Å of a smaller cell in that group.", "Through its 12 O, La1 shares faces with 6 La and 8 Co, and corners with 12 La. Through its 9 O, La2 shares faces with 5 La and 4 Co, edges with 4 La, and corners with 8 La and 1 Co. Through its 6 O, Co1 shares faces with 8 La, and corners with 6 Co (Co–O–Co 158 to 161°). Through its 6 O, Co2 shares faces with 8 La, and corners with 1 La and 5 Co (Co–O–Co 161 to 171°).", "The formation energy is relative to double hcp La, ferromagnetic fcc Co (lower in r²SCAN than its usual form) and O₂ molecules.", "Another structure of this formula, one from the Materials Project in space group I4/mmm, lies 26 meV per atom above the crystal.", "The relaxed crystal is itself among the listed phases, one from the Materials Project, and the Materials Project or the COD lists a sample in its space group.", "It has no gap, as the valence and conduction bands overlap, by at least 0.11 eV."]}, "run_times": {"relaxation_and_ground_state": ["The learned potential PET-OMat, first guess at the structure, which DFT may not use (68 atoms): 14 s on 4 vCPUs (AMD EPYC).", "r²SCAN single point, 108 runs: from 22 s (68 atoms, 36 k-points, light settings) to 12 min (136 atoms, 18 k-points, spin-polarised, light settings) on 16 vCPUs, summing to 4.9 h.", "r²SCAN relaxation, 24 runs: from 83 s (68 atoms, 50 k-points, 8 steps) to 26 min (68 atoms, 50 k-points, spin-polarised, 27 steps) on 16 vCPUs (AMD EPYC), summing to 3.6 h.", "r²SCAN single point with band energies, 3 runs (34 atoms, 243 k-points, spin-polarised): from 92 s (bands at 21 k-points) to 2.9 min (bands at 180 k-points) on 16 vCPUs (AMD EPYC), summing to 6.1 min.", "Together these used 138 vCPU-hours."]}}